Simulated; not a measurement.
{"formula": "PtSe2Cl2", "space_group": "C2/m", "property": "electric field gradients and quadrupole couplings", "method": {"name": "r²SCAN+rVV10", "program": "dft", "known_error": "In our tests on 74 crystals, 83 quadrupole couplings of various elements lay typically 10% from the measured ones, and within 25% four times in five, though small ones can be far off."}, "notes": ["The gradients are for atoms at rest. Vzz is the tensor's principal value of largest size. A coupling is the size of eQVzz/h, for the isotope's tabulated quadrupole moment Q (Stone, IAEA, INDC(NDS)-0833, 2021).", "Spin–orbit coupling is left out, which can move the gradients at and beside Pt. In our tests it moved some heavy elements' by next to nothing, and Bi's in Bi₂Se₃ by over half.", "The remaining notes are on the crystal's structure and ground state.", "In our tests on compounds of Rh, Ir, Pd, Pt or Au with oxygen or a halogen, the gap in r²SCAN+rVV10 was typically 30 to 50% narrower than HSE06's, which may itself be too wide."], "structure": {"cell": {"a": 13.254, "b": 3.736, "c": 4.639, "beta": 98.43}, "sites": [["Pt", "2a", 0, 0, 0], ["Se", "4i", 0.4365, 0, 0.2892], ["Cl", "4i", 0.1655, 0, 0.253]], "relaxed_in": "r²SCAN+rVV10", "starting_structure": "a calculated one from the Alexandria database"}, "values": {"sites": {"Pt": {"Vzz_1e21_V_per_m2": null}, "Se": {"Vzz_1e21_V_per_m2": 30.0, "asymmetry": 0.45}, "Cl": {"Vzz_1e21_V_per_m2": 27.7, "asymmetry": 0.09, "Vzz_axis": "towards a neighbouring Pt", "isotope": "35Cl", "quadrupole_coupling_size_MHz": 54.7, "highest_NQR_line_MHz": 27.4}}}, "ground_state": {"method": "r²SCAN+rVV10", "program": "dft", "energy_above_hull_meV_per_atom": 0, "magnetic_order": "none"}, "notes_on_the_results": {"notes": ["In 10²¹ V/m², Vzz comes out as +3.69 (asymmetry 0.52) at Pt. That isn't given as a value, since it's what is left of large parts that cancel, on which our codes have disagreed.", "By Löwdin's projections, Cl's p orbital along the axis of Vzz holds 1.51 electrons, and the two across it 1.94 each on average. These counts move charge from anions to cations, so they compare only between sites with like neighbours, and to about 0.03 electron. In our tests such counts followed large changes of a gradient, but not always those of about 10%."]}, "run_times": {"this_property": ["r²SCAN+rVV10 single point with electric field gradients (5 atoms, 360 k-points): 20 s on 4 vCPUs (Intel Xeon).", "r²SCAN+rVV10 single point (5 atoms, 360 k-points): 26 s on 4 vCPUs (Intel Xeon).", "Together these used 3.1 vCPU-minutes."]}}